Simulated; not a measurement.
{"formula": "Gd3Sc5O12", "space_group": "Ia-3d", "property": "Bader charges", "method": {"name": "r²SCAN, with Bader's analysis of the density", "program": "our DFT code", "known_error": "In our tests on over 100 crystals, our DFT code's and VASP's mean charges of an element differed by 0.01 e in the median, and by about 0.3 e at most, in perchlorates, where our DFT code's match a calculation with all the electrons."}, "notes": ["Sites are numbered by element in the order of the structure's list, and are given only where an element's atoms differ by 0.05 e or more.", "A Bader charge is not an oxidation state: in a salt it's usually smaller, and in an alloy it also counts how the atoms share the space.", "Our own script averages the atoms' charges, and gives any maximum of the density on a bond between two like atoms of a non-metal or metalloid to those atoms.", "The remaining notes are on the crystal's structure and ground state.", "The gap in r²SCAN is typically 20 to 30% too narrow, by our tests.", "r²SCAN can choose the wrong magnetic order, or give one to a crystal that really has none."], "caution": "The crystal's structure or ground state is in some doubt; see the notes after the results.", "values": {"mean_charges_e": {"Gd": 2.19, "Sc": 2.03, "O": -1.4}, "charges_of_unlike_sites_e": {"Sc1": 2.11, "Sc2": 1.98}, "mean_basin_volumes_Å3": {"Gd": 14.5, "Sc": 9.2, "O": 14.7}}, "structure": {"cell": {"a": 12.865}, "sites": [["Gd", "24c", 0.125, 0, 0.25], ["Sc", "16a", 0, 0, 0], ["Sc", "24d", 0.375, 0, 0.25], ["O", "96h", 0.0248, 0.059, 0.6516]], "relaxed_in": "r²SCAN", "starting_structure": "a calculated one from the Alexandria database"}, "ground_state": {"method": "r²SCAN", "program": "our DFT code", "energy_above_hull_meV_per_atom": 91, "magnetic_order": "antiferromagnetic", "kind_of_order_is_decided_in_this_method": false}, "notes_on_the_results": {"notes": ["The remaining notes are on the crystal's structure and ground state.", "The magnetic order is undecided, since the lowest states are too close to rank with confidence.", "The gap depends on the order: in r²SCAN and on the same k-points, another state, with a net moment of 7.0 μB per formula unit, has a gap that is 0.07 eV narrower."]}, "run_times": {"this_property": ["Our DFT code, r²SCAN single point with Bader charges (80 atoms, 32 k-points, spin-polarised): 6.1 min on 16 vCPUs (Intel Xeon)."]}}